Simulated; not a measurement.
{"formula": "La2Ni3RuGa4", "space_group": "P-4m2", "property": "optical response and colour of a metal", "method": {"name": "r²SCAN", "program": "dft", "known_error": "In our tests on 21 metals, its reflectance near 633 nm missed the measured one by 4 percentage points in the median, but by 19 to 28 in copper, TiN and AuAl₂, and in an earlier test by 38 in VN."}, "notes": ["The spectrum is that of independent particles, without local fields or spin–orbit coupling. The free electrons' damping isn't calculated, but taken as 0.1 eV. The transitions between bands are smeared by 0.1 eV, and their lifetimes, which would smooth peaks and dips, are left out.", "A reflectance is a flat surface's at normal incidence, and the colour is that of its mirror reflection in daylight. They and ε are means over polarisations. The film is free-standing and has that mean ε, and the sunlight is AM1.5G. The sphere is far smaller than the wavelength, and a value for a range is a mean over photon energy.", "r²SCAN misplaces the f levels of La, so the transitions from or to them are unreliable.", "The lowest plasmon is taken as the first energy at which ε₁ rises through zero with an ε₂ under 2, or under 5 if that zero is sharp. The strongest peak of energy loss can lie far higher. Over 8 eV ε₁ often grazes zero, so the plasmon can be many eV wide, and another zero could have counted. Its energy hasn't been tested against measurement."], "structure": {"cell": {"a": 4.242, "c": 9.806}, "sites": [["La", "2g", 0, 0.5, 0.2436], ["Ni", "1a", 0, 0, 0], ["Ni", "2g", 0, 0.5, 0.6237], ["Ru", "1b", 0.5, 0.5, 0], ["Ga", "1c", 0.5, 0.5, 0.5], ["Ga", "1d", 0, 0, 0.5], ["Ga", "2g", 0, 0.5, 0.8729]], "relaxed_in": "r²SCAN", "starting_structure": "a calculated one from the Alexandria database"}, "values": {"unscreened_plasma_energy_of_free_electrons_eV": 3.62, "least_unscreened_plasma_energy_over_polarisations_eV": 2.61, "polarisation_of_plasmon_and_onset": "across c", "lowest_plasmon_eV": 13.45, "interband_onset_eV": null, "reflectance_percent": {"450 nm": 46, "550 nm": 60, "633 nm": 60, "650 nm": 60}, "permittivity_at_633_nm": {"ε1": -5.5, "ε2": 21}, "interband_ε2": {"0.5 eV": 65, "0.75 eV": 55, "1 eV": 47, "1.25 eV": 33, "1.5 eV": 26, "2 eV": 20, "3 eV": 12, "5 eV": 6.6}, "plasmonic_quality_−ε1/ε2_at_633_nm": 0.26, "colour_CIELAB": {"L*": 81, "a*": -3, "b*": 11, "C*": 11}, "sunlight_absorbed_by_an_opaque_piece_percent": 38, "daylight_through_a_10_nm_film_percent": 26, "width_of_hyperbolic_range_eV": 0.0, "absorption_of_a_small_sphere_in_water_um2_per_um3": {"400 to 700 nm": 19, "700 to 1350 nm": 4.8}, "mean_interband_ε2_from_800_to_2500_nm": 43}, "ground_state": {"method": "r²SCAN", "program": "dft", "energy_above_hull_meV_per_atom": 1, "magnetic_order": "none"}, "notes_on_the_results": {"notes": ["The free electrons' plasma energy is 3.62 eV (4.0 across c and 2.6 along c). The plasmon is given for light polarised across c, where the crystal conducts best. That polarisation's ε₁ first rises through zero at 5.65 eV, but with an ε₂ of 4.9 that is too damped to count as a plasmon. With such a loss a zero counts only if its width is under a fifth of its energy, and this one's width is 4.01 eV. The lowest zero that is sharp, or has little loss, is the plasmon at 13.45 eV.", "Up to 8 eV, the mean ε₂ of the transitions between bands has a local peak of 6.4 at 7.1 eV. For light polarised across c, the ε₂ of the transitions between bands is already over 1 at 0.3 eV, the lowest energy that is looked at, so no onset is given. A clear window, in which it stays under 1 just above the plasmon, is looked for only where the plasmon lies under 5 eV.", "At 633 nm, depending on the polarisation, it reflects 61% across c and 56% along c, a contrast of 5 points.", "The absorption of a small sphere of it in water has no strong, clear peak between 0.5 and 5 eV, but rises to 75 μm² per μm³ by 5 eV. The sphere's plasmon needs ε₁ near −3.5 and a small ε₂.", "From 5.65 eV to 6.97 eV, ε₁ is negative for one polarisation and positive for another, and that is the widest of several such stretches. But to count as hyperbolic it has to be larger in size than ε₂ in both, and no such range is 0.05 eV wide. Within that stretch it comes nearest at 6.60 eV, where ε is 1.2 + 5.7i across c and −2.5 + 6.0i along c."]}, "run_times": {"this_property": ["r²SCAN single point with independent-particle optics (10 atoms, 300 k-points, 75-point k-mesh for the optics, 172 bands, k·p interpolation between the k-points): 88 s on 4 vCPUs (AMD EPYC)."]}}